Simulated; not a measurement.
{"formula": "La6Sn2AsTe3", "space_group": "C2/m", "property": "electric field gradients and quadrupole couplings", "method": {"name": "r²SCAN+rVV10", "program": "dft", "known_error": "In our tests on 74 crystals, 83 quadrupole couplings of various elements lay typically 10% from the measured ones, and within 25% four times in five, though small ones can be far off."}, "notes": ["The gradients are for atoms at rest. Vzz is the tensor's principal value of largest size. A coupling is the size of eQVzz/h, for the isotope's tabulated quadrupole moment Q (Stone, IAEA, INDC(NDS)-0833, 2021). A site's number counts its element's sites in the structure's order.", "Spin–orbit coupling is left out, which can move the gradients at and beside Sn and Te. In our tests it moved some heavy elements' by next to nothing, and Bi's in Bi₂Se₃ by over half."], "caution": "Some of these results are doubtful; see the notes after them.", "structure": {"cell": {"a": 19.964, "b": 4.561, "c": 9.178, "beta": 103.6}, "sites": [["La", "4i", 0.16, 0, 0.0864], ["La", "4i", 0.1687, 0, 0.5771], ["La", "4i", 0.4978, 0, 0.7668], ["Sn", "4i", 0.3347, 0, 0.6693], ["As", "2a", 0, 0, 0], ["Te", "2c", 0, 0, 0.5], ["Te", "4i", 0.3327, 0, 0.1659]], "relaxed_in": "r²SCAN+rVV10", "starting_structure": "a calculated one from the Alexandria database"}, "values": {"sites": {"La1": {"Vzz_1e21_V_per_m2": 3.28, "asymmetry": 0.21, "isotope": "139La", "quadrupole_coupling_size_MHz": 16.3, "highest_NQR_line_MHz": 3.48}, "La2": {"Vzz_1e21_V_per_m2": 0.32, "asymmetry": 0.63, "isotope": "139La", "quadrupole_coupling_size_MHz": 1.59, "highest_NQR_line_MHz": 0.326}, "La3": {"Vzz_1e21_V_per_m2": -3.67, "asymmetry": 0.17, "isotope": "139La", "quadrupole_coupling_size_MHz": 18.3, "highest_NQR_line_MHz": 3.91}, "Sn": {"Vzz_1e21_V_per_m2": 1.54, "asymmetry": 0.09}, "As": {"Vzz_1e21_V_per_m2": -1.69, "asymmetry": 0.73, "Vzz_axis": "at 28° to its shortest bond (to La)", "isotope": "75As", "quadrupole_coupling_size_MHz": 12.7, "highest_NQR_line_MHz": 6.88}, "Te1": {"Vzz_1e21_V_per_m2": -3.78, "asymmetry": 0.42}, "Te2": {"Vzz_1e21_V_per_m2": -2.28, "asymmetry": 0.21}}}, "ground_state": {"method": "r²SCAN+rVV10", "program": "dft", "energy_above_hull_meV_per_atom": 13, "magnetic_order": "none"}, "notes_on_the_results": {"notes": ["By Löwdin's projections, As's p orbital along the axis of Vzz holds 1.33 electrons, and the two across it 1.33 each on average. These counts move charge from anions to cations, so they compare only between sites with like neighbours, and to about 0.03 electron. In our tests an imbalance of under 0.2 electron followed the gradient poorly.", "At La1, La2, La3, Sn, Te1 and Te2, a coarser mesh of k-points may change the gradient by up to a quarter, or by 0.04 × 10²¹ V/m² where it is small."]}, "run_times": {"this_property": ["r²SCAN+rVV10 single point with electric field gradients, 2 runs (12 atoms): 25 s (240 k-points) and 39 s (525 k-points) on 16 vCPUs (AMD EPYC).", "r²SCAN+rVV10 single point (12 atoms, 240 k-points): 36 s on 16 vCPUs (AMD EPYC).", "Together these used 27 vCPU-minutes."]}}